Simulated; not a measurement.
{"material": "amorphous In₃₆Al₂₇Si₂₃Sn₁₄ oxide", "family": "amorphous oxide semiconductors", "design": {"base": "In", "second": "Al", "second_percent": 27, "third": "Sn", "third_percent": 14, "fourth": "Si", "fourth_percent": 23}, "nominal_atomic_percent": {"Al": 10.06, "In": 13.41, "O": 62.76, "Si": 8.57, "Sn": 5.21}, "method": "One cell of this glass, which learned potentials quenched from the melt and DFT then relaxed. One cell's values scatter about the glass's. Springs kept the hot anions from pairing. So fast a quench leaves more disorder than a real glass has, and the composition may really crystallise or unmix. VASP then calculated the cells in r²SCAN+rVV10 at one k-point, without spin. A cell counts as relaxed if no force is over 0.15 eV/Å. A learned potential proposes how the ions follow a strain or a field, and directions in which it slides are pinned. That can leave one cell's modulus a fifth too high. The moduli are Voigt's averages, an upper bound. Neighbours are counted within 1.32 times the cation's usual distance to its three nearest anions, and their means are over the cations. The mean bond length averages each kind of bond's median. The formation energy is from the elements' crystals and molecules, whose runs had their own cutoff and k-meshes, with no correction. The electrons' responses are plain r²SCAN's. The spectrum is of independent electrons on a finer mesh, with the empty bands raised by HSE06's shift. Tauc's line is fitted where α is 30,000 to 200,000 per cm, and no gap is given where it ends well below the cells' lowest transitions. The index is at 633 nm, from ε∞ in a finite field, with that spectrum's dispersion.", "check_against_measurements": {"summary": "Against measurements on dense films and bulk glasses of oxides and oxynitrides, this method's mean error, and its root-mean-square error in a change, were: density 1% low and 5% (45 cases); Young's modulus 18% low and 21% (29 cases); index 1% high and 3% (34 cases); dielectric constant κ 3% low and 37% (76 cases); Tauc gap 13% low and 23% (31 cases, and 1 with no value). Over amorphous materials of all sorts, they were 1% high and 2% for 50 bond lengths, and 1% high and 13% for 53 coordination numbers. No formation energy or thermal conductivity was compared.", "properties": {"density": {"bar": "met", "least_change_taken_as_resolved": "12%"}, "Young's modulus": {"bar": "missed, with an error in a change of 21% (23% among films), against a bar of 11% and 64% for predicting no change", "least_change_taken_as_resolved": "26%"}, "refractive index": {"bar": "missed, with an error in a change of 4.1% among films, against a bar of 3.5% and 19% for predicting no change", "least_change_taken_as_resolved": "7%"}, "dielectric constant κ": {"bar": "missed, with an error in a change of 37% (45% among films), against a bar of 15% and 90% for predicting no change", "least_change_taken_as_resolved": "57%"}, "mean bond length": {"bar": "missed, with an error in a change of 2.7% among films, against a bar of 2% and 22% for predicting no change", "least_change_taken_as_resolved": "4%"}, "mean coordination number": {"bar": "missed, with an error in a change of 13% (15% among films), against a bar of 10% and 69% for predicting no change", "least_change_taken_as_resolved": "17%"}}}, "atoms_in_the_cell": {"Al": 10, "In": 14, "O": 64, "Si": 9, "Sn": 5}, "density_g_per_cm3": 4.893, "mean_coordination": 4.895, "mean_bond_length_angstrom": 1.953, "formation_energy_ev_per_atom": -2.406, "static_dielectric_constant": 11.132, "refractive_index": 1.835, "tauc_gap_ev": 3.327, "electronic_dielectric_constant": 3.268, "hse06_gap_between_levels_at_gamma_ev": 3.207, "failures": ["It gave no elastic constants. They came out unstable, which this method's noise can cause."], "structure_from_the_learned_potential": {"cubic_cell_side_angstrom": 10.828, "positions_angstrom": {"Al": [[7.839, 0.347, 5.854], [7.316, 5.868, 2.147], [1.739, 9.25, 0.462], [2.276, 6.779, 4.645], [10.082, 2.042, 4.294], [9.278, 5.492, 9.281], [0.791, 6.578, 7.139], [5.26, 0.27, 6.98], [9.309, 0.197, 2.022], [5.258, 6.93, 3.798]], "In": [[7.435, 5.187, 5.578], [3.389, 0.439, 1.595], [5.381, 3.413, 0.404], [3.946, 6.514, 7.728], [4.792, 9.881, 4.151], [3.938, 2.82, 8.207], [2.342, 1.387, 5.383], [0.495, 9.561, 3.607], [1.159, 6.656, 10.18], [9.43, 8.564, 7.775], [2.051, 3.823, 2.924], [5.386, 2.16, 4.061], [10.276, 5.941, 4.294], [6.017, 6.984, 10.731]], "O": [[3.122, 10.038, 10.6], [2.843, 7.445, 6.194], [6.537, 5.776, 3.689], [4.202, 5.938, 4.834], [6.215, 8.28, 4.529], [1.92, 6.145, 8.439], [8.466, 9.717, 5.109], [7.549, 5.808, 9.408], [0.991, 2.515, 4.305], [1.852, 10.199, 5.028], [3.563, 3.438, 4.334], [9.996, 6.492, 7.978], [3.287, 4.123, 1.135], [7.643, 0.149, 2.434], [0.576, 8.361, 7.036], [9.888, 10.646, 7.941], [3.708, 0.879, 3.67], [8.853, 1.752, 5.624], [1.854, 0.231, 7.477], [8.753, 2.054, 8.923], [2.508, 3.558, 9.423], [7.624, 7.396, 1.23], [1.687, 10.155, 1.927], [9.827, 9.287, 1.953], [9.28, 2.718, 2.894], [3.374, 8.578, 8.495], [8.558, 7.006, 4.994], [5.033, 5.81, 9.349], [3.728, 1.888, 0.156], [5.765, 3.482, 9.096], [0.4, 8.638, 10.38], [0.258, 4.702, 2.608], [6.183, 0.55, 5.155], [5.932, 5.804, 7.074], [5.221, 10.312, 1.991], [10.247, 0.469, 3.487], [7.066, 0.292, 7.506], [5.464, 8.826, 10.09], [2.413, 7.571, 0.886], [7.532, 8.27, 6.991], [8.459, 9.101, 9.69], [10.227, 4.048, 8.894], [7.68, 4.214, 7.504], [1.091, 5.712, 5.614], [0.756, 7.597, 3.95], [0.724, 1.226, 9.499], [6.463, 4.998, 0.931], [9.391, 0.775, 0.342], [4.856, 6.897, 1.925], [2.509, 5.945, 2.998], [3.638, 4.445, 6.862], [4.326, 9.807, 6.178], [9.393, 4.299, 5.457], [5.834, 3.744, 5.304], [9.348, 3.853, 0.558], [4.634, 0.13, 8.641], [5.875, 2.057, 2.006], [0.243, 2.068, 6.994], [3.545, 8.101, 3.544], [4.155, 1.686, 6.525], [10.002, 6.349, 10.715], [6.612, 0.684, 10.747], [1.145, 2.711, 0.832], [8.849, 5.346, 2.686]], "Si": [[9.666, 4.061, 2.118], [4.334, 4.43, 5.408], [7.679, 8.328, 5.387], [2.553, 3.059, 0.103], [3.275, 7.111, 2.192], [6.416, 0.527, 1.518], [6.421, 4.991, 8.473], [4.239, 9.621, 9.455], [0.41, 0.774, 7.99]], "Sn": [[10.264, 2.449, 10.342], [2.404, 9.285, 6.771], [9.316, 8.193, 0.436], [9.356, 3.131, 7.192], [8.052, 0.262, 9.385]]}}, "structure_relaxed_by_dft": {"cubic_cell_side_angstrom": 10.835, "positions_angstrom": {"Al": [[7.837, 0.371, 5.853], [7.325, 5.878, 2.145], [1.738, 9.213, 0.435], [2.291, 6.785, 4.639], [10.087, 2.004, 4.274], [9.244, 5.489, 9.224], [0.783, 6.574, 7.125], [5.257, 0.301, 6.985], [9.302, 0.12, 1.985], [5.266, 6.943, 3.798]], "In": [[7.443, 5.225, 5.606], [3.363, 0.433, 1.581], [5.421, 3.375, 0.401], [3.947, 6.546, 7.73], [4.779, 9.899, 4.142], [3.896, 2.872, 8.234], [2.343, 1.398, 5.41], [0.501, 9.563, 3.595], [1.134, 6.582, 10.177], [9.447, 8.584, 7.753], [2.053, 3.809, 2.96], [5.383, 2.178, 4.058], [10.29, 5.952, 4.292], [5.994, 6.979, 10.748]], "O": [[3.119, 10.027, 10.594], [2.86, 7.467, 6.174], [6.558, 5.795, 3.699], [4.218, 5.948, 4.837], [6.214, 8.302, 4.529], [1.923, 6.175, 8.421], [8.467, 9.751, 5.109], [7.527, 5.843, 9.435], [0.978, 2.496, 4.319], [1.825, 10.226, 5.034], [3.56, 3.442, 4.377], [9.987, 6.497, 7.949], [3.33, 4.063, 1.215], [7.641, 0.099, 2.411], [0.578, 8.361, 7.014], [9.914, 10.659, 7.936], [3.698, 0.899, 3.662], [8.899, 1.746, 5.641], [1.872, 0.227, 7.501], [8.773, 2.051, 8.923], [2.501, 3.627, 9.494], [7.617, 7.402, 1.22], [1.686, 10.116, 1.912], [9.828, 9.234, 1.931], [9.228, 2.772, 2.972], [3.396, 8.589, 8.477], [8.576, 7.04, 4.977], [5.015, 5.812, 9.355], [3.743, 1.873, 0.128], [5.767, 3.487, 9.091], [0.395, 8.589, 10.364], [0.266, 4.685, 2.62], [6.178, 0.579, 5.167], [5.936, 5.812, 7.084], [5.2, 10.314, 1.984], [10.24, 0.459, 3.43], [7.071, 0.306, 7.502], [5.472, 8.83, 10.108], [2.413, 7.537, 0.864], [7.536, 8.281, 6.986], [8.47, 9.107, 9.671], [10.246, 4.055, 8.917], [7.732, 4.263, 7.569], [1.107, 5.711, 5.602], [0.764, 7.604, 3.953], [0.736, 1.227, 9.523], [6.463, 4.981, 0.95], [9.387, 0.749, 0.328], [4.864, 6.903, 1.923], [2.512, 5.937, 3.002], [3.638, 4.473, 6.882], [4.311, 9.858, 6.164], [9.396, 4.354, 5.505], [5.85, 3.758, 5.313], [9.347, 3.811, 0.589], [4.657, 0.126, 8.647], [5.89, 2.043, 2.014], [0.284, 2.088, 7.021], [3.547, 8.097, 3.539], [4.145, 1.719, 6.56], [9.976, 6.312, 10.686], [6.612, 0.705, 10.747], [1.161, 2.674, 0.864], [8.881, 5.397, 2.663]], "Si": [[9.661, 4.067, 2.144], [4.346, 4.445, 5.43], [7.685, 8.353, 5.377], [2.57, 3.052, 0.147], [3.274, 7.103, 2.183], [6.409, 0.51, 1.512], [6.412, 5.006, 8.497], [4.25, 9.626, 9.454], [0.429, 0.778, 8.006]], "Sn": [[10.272, 2.44, 10.363], [2.401, 9.296, 6.761], [9.308, 8.158, 0.398], [9.39, 3.144, 7.198], [8.053, 0.263, 9.383]]}}, "run_times": ["melt and quench on the learned potential PET-MAD-S 1.6 (with VASP's single points, to correct its pressure), 6 runs (99 to 102 atoms): 2,763 to 4,845 s each on 16 vCPUs (AMD EPYC, Intel Xeon).", "r²SCAN+rVV10 relaxation in VASP, 6 runs (99 to 102 atoms): 516 to 4,507 s each on 16 vCPUs (AMD EPYC, Intel Xeon).", "r²SCAN response to a field in VASP, 4 runs (99 to 102 atoms): 898 to 2,248 s each on 16 vCPUs (AMD EPYC, Intel Xeon).", "r²SCAN+rVV10 force constants in VASP, 4 runs (99 to 102 atoms): 571 to 1,429 s each on 16 vCPUs (AMD EPYC, Intel Xeon).", "r²SCAN+rVV10 elastic constants in VASP, with no result: 983 s on 16 vCPUs (Intel Xeon).", "HSE06 levels in VASP, 4 runs (99 to 102 atoms): 131 to 280 s each on 16 vCPUs (AMD EPYC, Intel Xeon).", "r²SCAN optical spectrum in VASP, 4 runs (99 to 102 atoms): 1,244 to 1,596 s each on 16 vCPUs (AMD EPYC).", "r²SCAN+rVV10 elastic constants in VASP, 5 runs (99 to 102 atoms): 1,428 to 1,815 s each on 16 vCPUs (AMD EPYC)."]}